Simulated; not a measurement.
{"fragment": "CHC", "formula": "C2H", "covered_by": "Si*, 15 in the cell, or 12.8 a nm²", "face": "CoSi(100)", "about": "Part of a network of reactions for the thermal atomic layer deposition of CoSi on itself. The slab was cut from the crystal at rev-vdW-DF2's lattice (a = 4.419 Å), and is 7.5 Å thick, with its lowest 50% of atoms held and Co and Si outermost. In rev-vdW-DF2 it had the lowest surface energy, by only 1 to 3%, of 29 endings of 6 low-index faces that aren't polar, each in its smallest cell, at chemical potentials midway between those of the film's equilibria with its two neighbouring solids. In rev-vdW-DF2's tests of this slab with Cl, CO and an adatom, a finer k-mesh than the energies' moved an energy of adsorption by up to 0.008 eV (0.5%), a wider cell (where the site was the same) by 0.005 eV (0.3%), and more held layers by 0.01 eV (0.7%), where the percentages are of those energies' mean size. The clean slab has no moment in rev-vdW-DF2, but r²SCAN+rVV10 has a magnetic state that is 20 meV an atom lower, which isn't used.", "method": "Plane-wave PAW DFT in our DFT code. rev-vdW-DF2 made the structures and vibrations, from starts that learned potentials proposed, and r²SCAN+rVV10, optB88-vdW and RPBE are single points on those structures. optB88-vdW is close kin to rev-vdW-DF2, so their agreement shows little. RPBE has no dispersion, so it binds large fragments too weakly, to the slab and to each other. A star marks what is adsorbed. Energies are electronic, with no zero-point energy unless they say so. PET-MAD ran with D3 dispersion. The slab is Co48Si48, with its lowest 48 atoms held, in a cell of 1.17 nm² by 25 Å, with a dipole correction. Its k-mesh is 2×2 shifted for structures and 3×3 for energies, which are extrapolated from a Gaussian smearing of 0.2 eV. Each energy had a search for lower electronic states. rev-vdW-DF2's also tested for a magnet, and the other methods have spin only where it found one. In a bond or a structure the slab's atoms are marked (s) and the layer's (l), and z is from the slab's highest atom under the layer alone. Atoms count as bonded within 1.22 times the sum of their covalent radii plus 0.1 Å, and hollows of different stacking aren't told apart. Wavenumbers are with the slab held still, so by the reduced mass the stretch of a bond to one of its atoms is too low, by up to about half where that atom is much the lighter. The layer is held still too, so the stretch of a heavy atom's bond to one of its light atoms can be several times too low. The layer serves as the surface. Its atoms stay near their places in the lowest arrangement found in which all touch the slab, and none of the slab's moves by over about 1.8 Å. Each energy is taken against that layer alone. Whatever the equation names is added to the whole layer. Whether such a layer would form, or last at a process's temperature, isn't tested here.", "the_layer_alone_in_rev-vdW-DF2": {"copies_by_their_bonds": {"Si to 1 Co and 1 Si": 6, "Si to 1 Co": 6, "Si to 1 Co and 2 Si": 3}, "contacts_of_bonding_length_between_copies": {"Si–Si": 21}}, "known_errors": ["Against 9 binding energies of H, O and small molecules on Ru, Rh and Ir, derived from measurements, the mean absolute error was 0.33 eV (29% of the mean size) in rev-vdW-DF2, 0.49 (43%) in r²SCAN+rVV10, 0.33 (29%) in optB88-vdW and 0.29 (25%) in RPBE. In rev-vdW-DF2, all of them were too strong. RPBE's error is mostly that of NH₃ and two alkanes, which it binds too weakly or not at all. In rev-vdW-DF2, 7 differences between them of over 0.2 eV (0.61 on average) were 25% off, and 100% had the right sign. So rev-vdW-DF2 missed our pass mark (0.2 eV and 25%, with differences under 50% off and 85% right in sign). Trends between faces are barely tested. No measured case had a halogen, a precursor or a large ligand, or was on Mo or a compound.", "That check is of clean faces. Among spectators only two values were checked, water's binding among O on Ru and CO's barrier to burning among O on Rh (with 0.44 of a layer, against the measured 0.5), and the mean absolute error was 0.18 eV (20% of the mean size) in rev-vdW-DF2, 0.33 (37%) in r²SCAN+rVV10, 0.18 (21%) in optB88-vdW and 0.27 (30%) in RPBE. These are too few for a pass.", "A lower arrangement may exist. A fragment that is no step's reactant has seldom had such a start.", "Of 161 random states and tops on covered faces, a search twice as long from another seed found one lower by over 0.1 eV for 29 (18%), by 1.12 eV at most, and only a higher one for 25. It found one for 1 of the 2 that had none.", "In 14 random cases with no spin in the narrower cells, VASP's r²SCAN+rVV10 gave the saddles' heights over their two ends within 0.008 eV of this program's on average (1.0% of their mean size), and 0.04 eV at worst."], "search": "The learned potential PET-MAD relaxed 40 starts, and then 16 changes to the lowest. Another learned potential relaxed the lowest again, with more starts. DFT relaxed 3 of the proposed structures.", "reaction": "2 CH4(g) → CHC* + 3.5 H2(g)", "its_energy_eV": {"covered": {"rev-vdW-DF2": 3.23, "r²SCAN+rVV10": 3.55, "optB88-vdW": 3.27, "RPBE": 3.97, "range": "0.74 eV, 21% of their mean size (0.32 eV without RPBE)", "signs": "agree"}, "clean": {"rev-vdW-DF2": 3.26, "r²SCAN+rVV10": 3.51, "optB88-vdW": 3.22, "RPBE": 3.77}}, "rise_from_the_clean_face_eV": {"rev-vdW-DF2": -0.03, "r²SCAN+rVV10": 0.04, "optB88-vdW": 0.05, "RPBE": 0.2, "range": "0.23 eV, of values near zero (0.08 eV without RPBE)", "signs": "too near zero to tell"}, "in_rev-vdW-DF2": {"bonded": "C to 1 Co and 2 Si; C to 2 Si", "bonded_on_the_clean_face": "C to 1 Co and 1 Si; C to 1 Co", "bonds_to_the_slab_Å": {"C1–Si(s)": [1.86], "C1–Si(l)": [1.91], "C1–Co(s)": [2.14], "C2–Si(l)": [1.9, 1.91]}, "own_bonds_Å": {"C1–C2": 1.51, "C2–H3": 1.1}, "bader_charge_e": -2.72, "bader_charges_e": {"C1": -1.52, "C2": -1.23, "H3": 0.03}, "work_function_eV": {"the_layer_alone": 4.51, "with_it": 4.42}, "wavenumbers_cm-1": "353 464 529 626 637 903 1009 1092 2943", "structure_Å": "C1 0.00 0.00 1.37; C2 0.95 0.73 2.29; H3 1.10 0.35 3.32; Si(s) 0.68 -0.67 -0.23; Co(s) -0.55 1.55 0.00; Si(l) -1.03 -1.61 1.49; Si(l) 2.55 0.77 1.27; Si(l) 0.12 2.43 2.02"}, "run_times": ["a search for a fragment's layers with the learned potential PET-MAD (120 atoms): 4,148 s on 16 vCPUs (AMD EPYC).", "anneals by molecular dynamics, and relaxations with a learned potential, and not DFT (111 atoms): 168 s on one shared H100.", "relaxations with a learned potential, and not DFT, 2 runs (111 to 114 atoms): 1 to 21 s each on one shared H100.", "rev-vdW-DF2 relaxation of a slab in our DFT code, 7 runs (111 to 114 atoms): 69 to 191 s each on 16 vCPUs (AMD EPYC, Intel Xeon).", "rev-vdW-DF2 single point on a slab in our DFT code, with a search for lower electronic states, 5 runs (111 to 114 atoms): 29 to 859 s each on 16 vCPUs (AMD EPYC, Intel Xeon).", "a search for a fragment's poses with the learned potential PET-MAD (114 atoms): 353 s on 16 vCPUs (Intel Xeon).", "r²SCAN+rVV10 single point on a slab in our DFT code, with a search for lower electronic states, 2 runs (111 to 114 atoms): 156 to 332 s each on 16 vCPUs (AMD EPYC, Intel Xeon).", "optB88-vdW single point on a slab in our DFT code, with a search for lower electronic states, 2 runs (111 to 114 atoms): 112 to 195 s each on 16 vCPUs (Intel Xeon).", "RPBE single point on a slab in our DFT code, with a search for lower electronic states, 2 runs (111 to 114 atoms): 78 to 119 s each on 16 vCPUs (Intel Xeon).", "rev-vdW-DF2 force constants of an adsorbate by finite differences in our DFT code (114 atoms): 1,188 s on 16 vCPUs (Intel Xeon)."]}